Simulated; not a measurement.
{"formula": "CrVO3", "space_group": "R3c", "property": "lattice thermal conductivity", "of": {"temperature_K": 300}, "method": {"name": "the phonons' Boltzmann equation with three-phonon, four-phonon and isotope scattering but none by spins, and wave-like tunnelling between branches, on forces from r²SCAN+U", "program": "The DFT code, phono3py 4.13 and FourPhonon 1.3, with our own scripts for the force constants", "known_error": "In our test of r²SCAN near 300 K on 44 crystals that are bonded in three dimensions, it lay typically 13% above single crystals' measured values and 50% above polycrystals', and one in ten was off by a factor of 2. None of those was a metal or a magnet, or held hydrogen."}, "notes": ["The conductivity is a mean over directions, for the perfect lattice as it is at 0 K, whether or not that survives to this temperature.", "The force constants were fitted to the forces in 142 randomly displaced supercells, with Born charges found by perturbation theory with PBEsol+U, on the crystal as relaxed in that, with a U of 2.8 eV on Cr and 2.4 eV on V.", "The forces are those of the antiferromagnetic state that was calculated, at 0 K. Heat that the spins carry is left out, and so is their scattering of phonons. That scattering would lower the lattice's part, above all where the spins are disordered. In our test at 300 K, MnF₂, MnO and MnTe, and NiO and Fe₂O₃ with a U, came out at 0.7 to 1.4 times their measured conductivities, but Cr₂O₃ at 3.4 times.", "The strongest bonds set the cubic forces' share, which says little of a loosely held atom.", "The carriers' medians are weighted by the heat that each mode carries, and that of the free path needn't be the product of the other two. These medians follow whichever modes still carry the heat, so more scattering can raise them.", "Branches are counted from the lowest at each wavevector.", "The phonons' mesh has 1,089 wavevectors, and a listed mode's share of the heat is that of all its equivalent wavevectors together. The modes nearest Γ also stand for the longer waves that the mesh misses, so their shares, and those of the lowest frequencies, depend on the mesh.", "Tunnelling between branches is in the conductivity, and is left out of the shares of the heat and of the medians.", "The grains' walls are taken to scatter every phonon. The values by axis within one grain include tunnelling.", "The crystal is taken as perfectly ordered, and any mixing of its elements on one kind of site, as in a solid solution, would usually lower the conductivity, and greatly if their masses differ widely.", "The heat capacity and the diffusivity too are the vibrations' alone.", "Wavevectors q are in the reciprocal axes of the conventional cell.", "The remaining notes are on the crystal's structure and ground state.", "In our tests on oxides, the gap in r²SCAN with a U missed measured ones by 0.5 eV on average, and was about as often too wide as too narrow.", "r²SCAN+U can choose the wrong magnetic order, or give one to a crystal that really has none."], "caution": "The crystal's structure or ground state is in some doubt; see the notes after the results.", "structure": {"cell": {"a": 4.991, "c": 13.795}, "sites": [["Cr", "6a", 0, 0, 0], ["V", "6a", 0, 0, 0.1975], ["O", "18b", 0.0052, 0.3093, 0.0968]], "relaxed_in": "r²SCAN+U (U = 1 eV on Cr and 1 eV on V)", "starting_structure": "a calculated one from the Materials Project"}, "values": {"conductivity_W_per_m_K": 29, "conductivity_by_axis_W_per_m_K": {"a": 28, "b": 28, "c": 31}, "isotopically_pure_conductivity_W_per_m_K": 29, "conductivity_in_100_nm_grains_W_per_m_K": 16, "conductivity_by_axis_within_one_100_nm_grain_W_per_m_K": {"a": 16, "b": 16, "c": 17}, "frequency_below_which_heat_is_carried_in_100_nm_grains_cm-1": {"50%": 156, "90%": 298}, "percent_of_heat_by_the_lowest_three_branches_in_100_nm_grains": 67, "lattice_thermal_diffusivity_mm2_per_s": 9.5, "isochoric_heat_capacity_MJ_per_m3_K": 3.06, "heat_carriers": {"median_free_path_nm": 63, "median_speed_km_per_s": 4.3, "median_lifetime_ps": 12, "percent_of_heat_capacity_that_carries_half_the_heat": 1.3}, "frequency_below_which_heat_is_carried_cm-1": {"50%": 115, "90%": 266}, "percent_of_heat_by_frequency_cm-1": {"0 to 50": 15, "50 to 100": 29, "100 to 150": 22, "150 to 200": 15, "200 to 250": 7, "250 to 300": 7, "300 to 350": 3, "over 350": 3}, "percent_of_heat_by_branch": {"1": 33, "2": 21, "3": 26, "4": 3, "5": 2, "6": 2, "7 to 30": 13}, "modes_that_carry_the_most_heat": [{"branch": 3, "at": "q = (1/11, 0, 0)", "equivalent_wavevectors": 6, "frequency_cm-1": 59, "speed_km_per_s": 8.3, "lifetime_ps": 71, "percent_of_heat": 6.5}, {"branch": 1, "at": "q = (1/11, 0, 0)", "equivalent_wavevectors": 6, "frequency_cm-1": 33, "speed_km_per_s": 4.7, "lifetime_ps": 150, "percent_of_heat": 4.3}, {"branch": 1, "at": "q = (1/11, 0, 1/3)", "equivalent_wavevectors": 6, "frequency_cm-1": 45, "speed_km_per_s": 4.2, "lifetime_ps": 160, "percent_of_heat": 3.6}, {"branch": 3, "at": "q = (0, 0, 1/3)", "equivalent_wavevectors": 2, "frequency_cm-1": 66, "speed_km_per_s": 8.1, "lifetime_ps": 81, "percent_of_heat": 3.1}, {"branch": 1, "at": "q = (0, 1/11, 1/3)", "equivalent_wavevectors": 6, "frequency_cm-1": 45, "speed_km_per_s": 4.3, "lifetime_ps": 110, "percent_of_heat": 2.7}, {"branch": 3, "at": "q = (1/11, 1/11, 0)", "equivalent_wavevectors": 6, "frequency_cm-1": 102, "speed_km_per_s": 8.2, "lifetime_ps": 24, "percent_of_heat": 1.7}, {"branch": 3, "at": "q = (1/11, 0, 1/3)", "equivalent_wavevectors": 6, "frequency_cm-1": 90, "speed_km_per_s": 8.2, "lifetime_ps": 19, "percent_of_heat": 1.7}, {"branch": 1, "at": "q = (1/11, 1/11, 1/3)", "equivalent_wavevectors": 12, "frequency_cm-1": 62, "speed_km_per_s": 4.3, "lifetime_ps": 44, "percent_of_heat": 1.6}], "heat_capacity_weighted_anharmonic_linewidth_percent_of_frequency": 0.74, "cubic_forces_at_classical_thermal_displacements_percent_of_harmonic": 14, "four_phonon_percent_of_heat_carrying_phonons_scattering": 2, "tunnelling_percent_of_conductivity": 1}, "ground_state": {"method": "r²SCAN+U", "program": "dft", "energy_above_hull_meV_per_atom": 8, "magnetic_order": "antiferromagnetic", "kind_of_order_is_decided_in_this_method": false}, "notes_on_the_results": {"notes": ["The conductivity would be 2% higher without four-phonon scattering, and unchanged in the relaxation-time approximation.", "Our own correction for the longest sound waves, which phono3py's mesh samples poorly, gives 12% of the conductivity.", "By the fitted force constants, the lowest optical mode at Γ is 236 cm⁻¹, moving the atoms mostly along c, with 55% of its kinetic energy on V and 43% on Cr; and the lowest mode of the waves that double the cell, at q = (0, 1/2, 1), is 144 cm⁻¹, with 42% of its kinetic energy on V, 32% on Cr and 26% on O. A mode can be low because its atoms are heavy, so these shares needn't show which atom is held most loosely.", "A separate calculation of its harmonic spectrum, by frozen waves, found no imaginary mode at its own wavevectors.", "The remaining notes are on the crystal's structure and ground state.", "The magnetic order is undecided, since the runs disagree on how the lowest states rank.", "In rougher runs, whose k-points may differ, another magnetic order lies only 1.3 meV per Cr or V atom below the one that is given, and has a gap in r²SCAN+U that is about 0.7 eV narrower."]}, "run_times": {"this_property": ["Drawing of randomly displaced supercells: 2 s on 4 vCPUs (Intel Xeon).", "r²SCAN+U single point, 65 runs (spin-polarised): from 29 s (30 atoms, 18 k-points) to 8.3 min (50 atoms, 12 k-points) on 4 vCPUs, summing to 1.8 h.", "r²SCAN+U single point, 80 runs (spin-polarised): from 14 s (30 atoms, 18 k-points) to 2.2 min (50 atoms, 18 k-points) on 16 vCPUs, summing to 47 min.", "r²SCAN+U single point (30 atoms, 60 k-points, spin-polarised): 5 s on one H100 GPU.", "PBEsol+U single point, 5 runs (10 atoms, spin-polarised): from 4 s (108 k-points) to 18 s (432 k-points) on 4 vCPUs, summing to 43 s.", "PBEsol+U search for the lowest filling of the orbitals, 2 runs (10 atoms, 3×3×3 k-mesh, spin-polarised, light settings): 4 to 20 s each on 4 vCPUs.", "PBEsol+U relaxation (10 atoms, 108 k-points, spin-polarised, 6 steps): 10 s on 4 vCPUs (AMD EPYC 9R45).", "PBEsol+U single point with band energies, 4 runs (10 atoms, 432 k-points, spin-polarised): from 16 s (bands at 114 k-points) to 50 s (bands at 142 k-points) on 4 vCPUs, summing to 2.2 min.", "PBEsol+U DFPT permittivity and Born charges with their ground state (10 atoms, 196 k-points, 256-point k-mesh for the field's response in a reduced basis, 840-point k-mesh for the sum of the electric susceptibility, spin-polarised): 1.8 min on one H100 GPU.", "phono3py and FourPhonon, phonon Boltzmann transport with three-phonon scattering and randomly sampled four-phonon processes, after a fit of force constants to given forces (10 atoms, 1,089 three-phonon q-points): 4.5 min on 16 vCPUs (AMD EPYC).", "Together these used 21 vCPU-hours and 1.9 min of an H100."]}}